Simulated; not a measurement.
{"formula": "Ag3InF7", "space_group": "Cm", "property": "band gap", "method": {"name": "HSE06, without phonons or spin–orbit coupling", "program": "dft", "known_error": "We have no test on such magnets, and in our tests on 44 magnetic insulators of 3d metals HSE06 missed the measured gap by 0.7 eV on average."}, "notes": ["The least direct gap is taken within one spin.", "HSE06's band edges were sought on its k-mesh, at points where the ground state's bands lie at or near their edges, and where its own levels pointed to a narrower gap. So a place that symmetry doesn't fix is usually taken from those bands, and is only rough.", "HSE06 with spin–orbit coupling isn't set up here for magnets.", "Spin–orbit coupling, which is left out, may change this gap.", "Coordinates of k are in the reciprocal axes of the conventional cell.", "The remaining notes are on the crystal's structure and ground state.", "Without a U, r²SCAN can turn an insulating oxide or halide with moments into a metal.", "r²SCAN can give a metal moments that are too large, or that the real one lacks, and can choose the wrong order."], "caution": "The crystal's structure or ground state is in some doubt; see the notes after the results.", "structure": {"cell": {"a": 7.935, "b": 7.602, "c": 6.657, "beta": 128.29}, "sites": [["Ag", "2a", 0, 0, 0], ["Ag", "4b", 0.0247, 0.2443, 0.5228], ["In", "2a", 0.5081, 0, 0.0496], ["F", "2a", 0.1606, 0, 0.7946], ["F", "2a", 0.4151, 0, 0.315], ["F", "2a", 0.8271, 0, 0.1811], ["F", "4b", 0.1203, 0.2656, 0.2679], ["F", "4b", 0.4384, 0.1955, 0.7798]], "relaxed_in": "r²SCAN", "starting_structure": "a calculated one from the Alexandria database"}, "values": {"band_gap_eV": 0.47, "gap_type": "indirect", "valence_top_at": "zone-boundary point k = (0, 0, 0.5)", "conduction_bottom_at": "near k = (0.74, 0, 0.03)", "least_direct_gap_eV": 0.56, "least_direct_gap_at": "zone-boundary point k = (0, 1, 0)", "band_gap_with_spin_orbit_eV": null, "sizes_of_the_largest_moments_within_atomic_spheres_μB": {"Ag": 0.33, "F": 0.14}}, "ground_state": {"method": "r²SCAN", "program": "dft", "energy_above_hull_meV_per_atom": 37, "band_gap_eV": 0.0, "magnetic_order": "ferromagnetic", "kind_of_order_is_decided_in_this_method": false}, "notes_on_the_results": {"notes": ["Both edges belong to the minority spin.", "The remaining notes are on the crystal's structure and ground state.", "The magnetic order is undecided, since the lowest states are too close to rank with confidence.", "The ground state's Fermi level lies about 0.3 eV below a gap of about 1.4 eV, with 1 hole between them for every 11 atoms."]}, "run_times": {"this_property": ["HSE06 single point with band energies, 2 runs (11 atoms, 100 k-points, spin-polarised): 91 s (bands at 7 k-points) and 1.8 min (bands at 14 k-points) on 16 vCPUs (AMD EPYC).", "PBEsol+U single point, 2 runs (11 atoms, 16 k-points, spin-polarised): 8 s each on 4 vCPUs (AMD EPYC).", "PBEsol+U search for the lowest filling of the orbitals (11 atoms, 16 k-points, spin-polarised, light settings): 23 s on 4 vCPUs (AMD EPYC).", "HSE06 single point with band energies (11 atoms, 100 k-points, bands at 7 k-points, spin-polarised): 4.2 min on 16 vCPUs (AMD EPYC).", "Together these used 2.1 vCPU-hours."]}}